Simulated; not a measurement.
{"formula": "Zr2Pd3Au2", "space_group": "C2/m", "property": "electric field gradients and quadrupole couplings", "method": {"name": "r²SCAN", "program": "our DFT code", "known_error": "These runs use's own PAW data, which differ from the ground state's."}, "notes": ["The gradients are for atoms at rest. Vzz is the tensor's principal value of largest size. A coupling is the size of eQVzz/h, for the isotope's tabulated quadrupole moment Q (Stone, IAEA, INDC(NDS)-0833, 2021). A site's number counts its element's sites in the structure's order.", "Spin–orbit coupling is left out, which can move the gradients at and beside Au. In our tests it moved some heavy elements' by next to nothing, and Bi's in Bi₂Se₃ by over half."], "caution": "Some of these results are doubtful; see the notes after them.", "structure": {"cell": {"a": 9.261, "b": 3.914, "c": 6.659, "beta": 95.93}, "sites": [["Zr", "4i", 0.419, 0, 0.2596], ["Pd", "2a", 0, 0, 0], ["Pd", "4i", 0.2893, 0, 0.8622], ["Au", "4i", 0.1384, 0, 0.4252]], "relaxed_in": "r²SCAN", "starting_structure": "a calculated one from the Alexandria database"}, "values": {"sites": {"Zr": {"Vzz_1e21_V_per_m2": -2.2, "asymmetry": 0.14, "isotope": "91Zr", "quadrupole_coupling_size_MHz": 9.38, "highest_NQR_line_MHz": 2.8}, "Pd1": {"Vzz_1e21_V_per_m2": -14.9, "asymmetry": 0.29, "isotope": "105Pd", "quadrupole_coupling_size_MHz": 238, "highest_NQR_line_MHz": 70.1}, "Pd2": {"Vzz_1e21_V_per_m2": 3.96, "asymmetry": 0.23, "isotope": "105Pd", "quadrupole_coupling_size_MHz": 63.2, "highest_NQR_line_MHz": 18.8}, "Au": {"Vzz_1e21_V_per_m2": 5.62, "asymmetry": 0.93, "Vzz_axis": "along b", "isotope": "197Au", "quadrupole_coupling_size_MHz": 74.3, "highest_NQR_line_MHz": 42.2}}}, "ground_state": {"method": "r²SCAN", "program": "our DFT code", "energy_above_hull_meV_per_atom": 18, "magnetic_order": "none"}, "notes_on_the_results": {"notes": ["By Löwdin's projections in our DFT code, Au's d orbitals hold 9.57 electrons, and dxy + dx²−y² − (dxz + dyz)/2 − dz² is +0.01, with z along the axis of Vzz. These counts move charge from anions to cations, so they compare only between sites with like neighbours, and to about 0.03 electron. A positive imbalance makes Vzz more positive, but uneven p orbitals, which aren't counted, often outweigh it.", "The gradient at Pd1 and Pd2 is what is left of large parts that cancel. In our repeats of gradients over 0.3 × 10²¹ V/m² that passed our other checks, our DFT code's and VASP's sizes differed by over a quarter at 3 of 36 sites of Pd.", "The gradient at Au is less sure than the known error says. Those of linear gold(I) were 11 to 38% too small, and those of square-planar gold(III) up to 1.9 mm/s off, most of all where the measured one is near zero.", "At Zr, Pd1 and Pd2, a coarser mesh of k-points may change the gradient by up to a quarter, or by 0.04 × 10²¹ V/m² where it is small.", "Where the asymmetry is near 1, Vzz's sign and axis say little."]}, "run_times": {"this_property": ["Our DFT code, r²SCAN single point with electric field gradients (7 atoms, 3,600 k-points): 38 s on 16 vCPUs (Intel Xeon).", "Our DFT code, r²SCAN single point with electric field gradients on a coarser k-mesh as a check (7 atoms, 1,620 k-points): 2.0 min on 4 vCPUs (Intel Xeon).", "Our DFT code, r²SCAN single point (7 atoms, 784 k-points): 15 s on 16 vCPUs (AMD EPYC).", "Together these used 22 vCPU-minutes."]}}